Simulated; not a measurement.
{"guest": "O", "face": "Rh(100)", "about": "O on the face and between the atoms under it. That bears on whether it gathers at the face of a growing film of Rh, or is buried in it.", "coverage": "6 O atoms in the cell, or 10.4 on each nm². One goes under the face while the others stay on their sites.", "method": "Plane-wave PAW DFT in VASP 6.6.1, with its usual datasets at 450 eV. rev-vdW-DF2 made the structures, from the proposals of the learned potential PET-MAD. RPBE, BEEF-vdW and r²SCAN+rVV10 are single points on those, with all lengths scaled to each one's own lattice. The face is an ideal one, in a small cell with no other defect, and energies are electronic unless they say otherwise. The slab is Rh48, 9.4 Å thick with its lowest 16 atoms held, in a cell of 0.58 nm² by 23 Å. Its k-mesh is 3×3 for structures and 5×5 for energies, which are extrapolated from a Gaussian smearing of 0.2 eV, and have a dipole correction. The slab's runs have no spin, and each state was tested for a magnet from one start in rev-vdW-DF2. Against rev-vdW-DF2's, lengths are +1.2% in RPBE, +1.2% in BEEF-vdW, -0.3% in r²SCAN+rVV10. A depth is measured from the surface that a ball of radius 4 Å traces as it rolls over the film's nuclei. An atom is on the face where that is negative, shallow down to 2.15 Å, and deep from there to 4.3 Å.", "search": "PET-MAD relaxed 64 layers on the lone atom's sites, and DFT 3 of them. The layer is the lowest whose atoms all stay apart and on the face. The atom that goes under is PET-MAD's most weakly bound, among those whose removal moves no other by over 0.9 Å, if there are any. PET-MAD relaxed 376 starts of that atom, on the face and under it, and found 47 minima that leave the other atoms on their sites. DFT relaxed the lowest few of each zone. A zone's state is the lowest that ended there. Any structure in which whole planes of the film had slid was set aside, even if lower, since these values are for the unfaulted film. PET-MAD then tried 96 bands between near minima, and 48 pushes of the atom. A top is the highest saddle that DFT converged on the lowest route that was found between two states, and was followed down on both sides. A route may begin at any site on the face whose depth is less than −0.8 Å, since moves along the face are taken to be easier. A lower state or route may exist, and a hop this near the face needn't have the bulk's barrier. Last, as a test, each buried state with a film atom over 0.6 Å off its clean site was shaken at random, by about 0.08 Å an atom, and relaxed again. One such shake can miss an unstable state.", "known_errors": ["Our check against measurements, mostly quoted ones, had only lone atoms in pure metals, with no halogen and only two on a lattice site. It added the interstitials' zero-point energies. For the deepest H's energy against the enthalpy of solution in the bulk, in 14 cases (H), rev-vdW-DF2 was off by a mean 0.11 eV (24% of their mean size), and by 21% in the changes between them, which met our mark. The first figure is 42% in RPBE, 52% in BEEF-vdW and 23% in r²SCAN+rVV10. For the face's state against the deepest, beside the enthalpy of segregation, in 15 cases (C, S, Si and H), rev-vdW-DF2 was off by a mean 0.29 eV (23% of their mean size), and by 56% in the changes between them, which missed our mark. The first figure is 25% in RPBE, 25% in BEEF-vdW and 30% in r²SCAN+rVV10. Those on a lattice site were off by 0.70 eV (50%) and 0.75 eV (79%), against measurements that we had marked beforehand as weak.", "For the barriers against measured ones, most of which are of diffusion in the bulk and were set beside the inner hop's, in 15 cases (C, H, N and O), rev-vdW-DF2 was off by a mean 0.24 eV (18% of their mean size), and by 34% in the changes between them, which missed our mark. The first figure is 17% in RPBE, 19% in BEEF-vdW and 19% in r²SCAN+rVV10.", "In random samples, the differences between a case's states and tops moved by a mean 0.01 eV (1% of their mean size) and at most 0.10 eV, in 174 cases, with two more k-points each way in rev-vdW-DF2. Lone atoms' formation energies then moved by a mean 0.01 eV (1% of their mean size) and at most 0.14 eV, in 171 cases. The Bader charges' grid wasn't tested.", "Our DFT code, a second code with its own datasets, differed on the energies between states and tops by a mean 0.02 eV (1% of their mean size) and at most 0.14 eV, in 122 cases, and in r²SCAN+rVV10 by a mean 0.02 eV (1% of their mean size) and at most 0.15 eV, in 122 cases. It didn't repeat the formation energies.", "On lattice sites, a larger slab moved those differences in rev-vdW-DF2 by a mean 0.11 eV (13% of their mean size) and at most 0.53 eV, in 18 cases, and the formation energies by a mean 0.09 eV (5% of their mean size) and at most 0.59 eV, in 20 cases.", "Between the atoms, a larger slab moved those differences in rev-vdW-DF2 by a mean 0.08 eV (4% of their mean size) and at most 0.37 eV, in 9 cases, and the formation energies by a mean 0.05 eV (4% of their mean size) and at most 0.20 eV, in 9 cases.", "With three times the starts, on the same potential, 1 of 119 states and 1 of 15 tops were new or over 0.05 eV lower."], "states": {"on the face": {"mean_formation_energy_eV": {"from": "H2O less H2, in the gas", "rev-vdW-DF2": 0.57, "RPBE": 0.98, "BEEF-vdW": 0.79, "r²SCAN+rVV10": 0.53, "range": "0.45 eV, 63% of their mean size", "signs": "agree"}, "in_rev-vdW-DF2": {"depth_Å": -1.52, "height_over_the_clean_face's_outermost_atoms_Å": 1.4, "nearest_neighbours_Å": {"Rh": [2.0, 2.01, 2.01]}, "nearest_other_guest_Å": 2.83, "bader_charge_e": -0.68, "largest_move_of_a_film_atom_Å": 1.41, "strain_energy_of_the_film_without_its_guests_on_the_structures_mesh_eV": 1.71, "wavenumbers_cm-1": "356 389 470", "it_and_its_neighbours_Å": "O 0.00 0.00 1.40; Rh 1.22 -1.22 0.39; Rh -1.46 -0.46 0.11; Rh 0.46 1.46 0.11; O 1.09 -3.04 1.16; O -3.81 -3.81 1.40; O -2.71 0.77 1.16; O 3.04 -1.09 1.16; O -0.77 2.71 1.16"}}, "shallow": {"energy_over_that_on_the_face_eV": {"rev-vdW-DF2": 0.8, "RPBE": 0.87, "BEEF-vdW": 0.68, "r²SCAN+rVV10": 0.76, "range": "0.19 eV, 24% of their mean size", "signs": "agree"}, "in_rev-vdW-DF2": {"depth_Å": 0.29, "height_over_the_clean_face's_outermost_atoms_Å": -0.33, "nearest_neighbours_Å": {"Rh": [1.97, 2.04, 2.05, 2.12, 2.14]}, "nearest_other_guest_Å": 2.74, "bader_charge_e": -0.9, "largest_move_of_a_film_atom_Å": 1.54, "strain_energy_of_the_film_without_its_guests_on_the_structures_mesh_eV": 2.53, "wavenumbers_cm-1": "321 465 547", "it_and_its_neighbours_Å": "O 0.00 0.00 -0.33; Rh -1.30 1.29 0.40; Rh 1.89 0.20 0.39; Rh -0.18 -1.91 0.40; Rh -1.01 -0.98 -1.91; Rh 1.00 1.03 -1.92; O 1.65 -1.66 1.10; O -3.24 -2.41 1.40; O -2.39 2.32 1.64; O 3.60 0.27 1.25; O -0.19 -3.65 1.21"}}, "deep": {"energy_over_that_on_the_face_eV": {"rev-vdW-DF2": 2.08, "RPBE": 2.09, "BEEF-vdW": 1.94, "r²SCAN+rVV10": 2.03, "range": "0.15 eV, 7% of their mean size", "signs": "agree"}, "in_rev-vdW-DF2": {"depth_Å": 2.54, "height_over_the_clean_face's_outermost_atoms_Å": -2.63, "nearest_neighbours_Å": {"Rh": [1.93, 1.93, 1.94, 1.96]}, "nearest_other_guest_Å": 4.16, "bader_charge_e": -0.8, "largest_move_of_a_film_atom_Å": 1.5, "strain_energy_of_the_film_without_its_guests_on_the_structures_mesh_eV": 3.42, "wavenumbers_cm-1": "533 571 580", "it_and_its_neighbours_Å": "O 0.00 0.00 -2.63; Rh 1.08 1.07 -3.82; Rh -1.07 -1.08 -3.82; Rh -1.11 1.11 -1.48; Rh 1.16 -1.16 -1.57; O -2.13 0.26 1.24; O 0.65 -0.65 1.43; O 1.69 -3.76 1.34; O -0.26 2.13 1.24; O 3.76 -1.69 1.34"}}}, "barriers": {"rates": "By transition-state theory for one atom, at kT/h over the highest in free energy of the top and the two states, with no tunnelling or count of equivalent paths. Only that atom vibrates, harmonically and as in rev-vdW-DF2, with modes under 50 cm⁻¹ raised to that. At a top it has the two modes across its own motion.", "°C": [200, 300, 400], "from the face to the shallow state": {"route": "PET-MAD's route has 1 saddle.", "inward": {"barrier_eV": {"rev-vdW-DF2": 1.07, "RPBE": 1.04, "BEEF-vdW": 0.94, "r²SCAN+rVV10": 1.11, "range": "0.17 eV, 16% of their mean size"}, "rev-vdW-DF2_zero_point_change_to_the_top_eV": 0.0, "rev-vdW-DF2_prefactor_at_300_°C_per_s": "4.9e+12", "log10_rate_constant_per_s": {"rev-vdW-DF2": [1.3, 3.3, 4.7], "RPBE": [1.6, 3.5, 4.9], "BEEF-vdW": [2.7, 4.4, 5.7], "r²SCAN+rVV10": [0.9, 2.9, 4.4], "range": [1.8, 1.5, 1.3]}}, "outward": {"barrier_eV": {"rev-vdW-DF2": 0.26, "RPBE": 0.17, "BEEF-vdW": 0.26, "r²SCAN+rVV10": 0.35, "range": "0.18 eV, 69% of their mean size"}, "rev-vdW-DF2_zero_point_change_to_the_top_eV": -0.01, "rev-vdW-DF2_prefactor_at_300_°C_per_s": "5.5e+12", "log10_rate_constant_per_s": {"rev-vdW-DF2": [10.0, 10.5, 10.8], "RPBE": [10.9, 11.3, 11.5], "BEEF-vdW": [10.0, 10.5, 10.9], "r²SCAN+rVV10": [9.0, 9.7, 10.2], "range": [1.9, 1.6, 1.3]}}, "top_in_rev-vdW-DF2": {"depth_Å": -0.35, "height_over_the_clean_face's_outermost_atoms_Å": 0.27, "nearest_neighbours_Å": {"Rh": [1.9, 1.92, 1.94]}, "nearest_other_guest_Å": 2.52, "bader_charge_e": -0.85, "largest_move_of_a_film_atom_Å": 1.56, "strain_energy_of_the_film_without_its_guests_on_the_structures_mesh_eV": 2.39, "wavenumbers_cm-1": "564 680", "it_and_its_neighbours_Å": "O 0.00 0.00 0.27; Rh -1.37 1.32 0.23; Rh 1.90 0.23 0.46; Rh -0.20 -1.92 0.46; O 1.66 -1.69 1.14; O -3.27 -2.40 1.40; O -2.37 2.31 1.60; O 3.66 0.27 1.19; O -0.20 -3.70 1.16"}, "minima_on_its_two_sides_in_rev-vdW-DF2": {"outer": {"is": "on the face", "depth_Å": -1.27, "eV_against_the_top_on_the_structures_mesh": -0.46}, "inner": {"is": "shallow", "depth_Å": 0.28, "eV_against_the_top_on_the_structures_mesh": -0.24}}}, "from the shallow state to the deep state": {"route": "PET-MAD's route has 5 saddles, of which DFT tried the highest 1. DFT tried the tops of 3 routes.", "inward": {"barrier_eV": {"rev-vdW-DF2": 2.48, "RPBE": 2.31, "BEEF-vdW": 2.27, "r²SCAN+rVV10": 2.56, "range": "0.29 eV, 12% of their mean size"}, "rev-vdW-DF2_zero_point_change_to_the_top_eV": -0.03, "rev-vdW-DF2_prefactor_at_300_°C_per_s": "8.0e+12", "log10_rate_constant_per_s": {"rev-vdW-DF2": [-13.2, -8.6, -5.4], "RPBE": [-11.4, -7.1, -4.1], "BEEF-vdW": [-11.0, -6.8, -3.8], "r²SCAN+rVV10": [-14.2, -9.4, -6.1], "range": [3.2, 2.6, 2.3]}}, "outward": {"no_single_barrier_or_rate": "On PET-MAD the route passes a minimum 1.1 eV under this state, at a depth of 0.5 Å, from which it has to climb 1.6 eV. If it is that deep, it would hold the atom, and the top's height wouldn't give the time that this way takes.", "top_over_this_state_eV": {"rev-vdW-DF2": 1.2, "RPBE": 1.09, "BEEF-vdW": 1.01, "r²SCAN+rVV10": 1.29, "range": "0.28 eV, 24% of their mean size"}}, "top_in_rev-vdW-DF2": {"depth_Å": 2.23, "height_over_the_clean_face's_outermost_atoms_Å": -2.1, "nearest_neighbours_Å": {"Rh": [1.92, 2.0, 2.06, 2.13]}, "nearest_other_guest_Å": 3.71, "bader_charge_e": -0.81, "largest_move_of_a_film_atom_Å": 1.9, "strain_energy_of_the_film_without_its_guests_on_the_structures_mesh_eV": 4.72, "wavenumbers_cm-1": "342 533", "it_and_its_neighbours_Å": "O 0.00 0.00 -2.10; Rh 1.65 -0.30 -1.15; Rh -0.96 -0.14 -3.84; Rh -1.01 1.76 -1.73; Rh -0.88 -1.91 -1.80; O -2.25 1.13 1.29; O 0.43 0.39 1.57; O 1.81 -2.90 1.29; O -0.28 3.04 1.22; O 3.72 -1.00 1.31"}, "minima_on_its_two_sides_in_rev-vdW-DF2": {"outer": {"is": "shallow", "depth_Å": 0.46, "eV_against_the_top_on_the_structures_mesh": -2.36}, "inner": {"is": "deep", "depth_Å": 2.47, "eV_against_the_top_on_the_structures_mesh": -1.18}}}}, "doubts": ["Some of these results are doubtful; see the notes after them."], "notes_on_the_results": {"doubts": ["The layer has rebuilt the face, with one of the film's atoms 1.4 Å off its clean site. The film's sites are counted from that form, and other such forms may be lower."]}, "run_times": ["rev-vdW-DF2 single points on a crystal at several volumes in VASP (1 atoms): 361 s on 16 vCPUs (AMD EPYC).", "RPBE single points on a crystal at several volumes in VASP (1 atoms): 28 s on 16 vCPUs (Intel Xeon).", "BEEF-vdW single points on a crystal at several volumes in VASP (1 atoms): 242 s on 16 vCPUs (Intel Xeon).", "r²SCAN+rVV10 single points on a crystal at several volumes in VASP (1 atoms): 82 s on 16 vCPUs (AMD EPYC).", "a search with the learned potential PET-MAD, 9 runs (48 to 54 atoms): 17 to 4,994 s each on 16 vCPUs (AMD EPYC, Intel Xeon).", "rev-vdW-DF2 relaxation of a slab in VASP, with the learned potential PET-MAD choosing the steps, 15 runs (48 to 54 atoms): 604 to 2,377 s each on 16 vCPUs (AMD EPYC, Intel Xeon).", "rev-vdW-DF2 single point on a slab in VASP, with Bader's charges by critic2, 9 runs (48 to 54 atoms): 860 to 2,184 s each on 16 vCPUs (AMD EPYC, Intel Xeon).", "RPBE, BEEF-vdW and r²SCAN+rVV10 single points on a slab in VASP, 6 runs (48 to 54 atoms): 3,748 to 6,771 s each on 16 vCPUs (AMD EPYC, Intel Xeon).", "rev-vdW-DF2 test for spin in VASP (48 atoms): 4,755 s on 16 vCPUs (AMD EPYC).", "rev-vdW-DF2 test for spin, force constants of a guest, and single point without it in VASP, 5 runs (54 atoms): 2,829 to 3,366 s each on 16 vCPUs (AMD EPYC, Intel Xeon).", "rev-vdW-DF2 search for a saddle in VASP, with the learned potential PET-MAD choosing the steps, 7 runs (54 atoms): 1,667 to 3,167 s each on 16 vCPUs (AMD EPYC, Intel Xeon).", "rev-vdW-DF2 relaxations from a saddle's two sides in VASP, with the learned potential PET-MAD choosing the steps, 3 runs (54 atoms): 3,798 to 7,713 s each on 16 vCPUs (AMD EPYC, Intel Xeon).", "rev-vdW-DF2 relaxation of a molecule, and its single points in four functionals, in VASP, 2 runs (2 to 3 atoms): 132 to 209 s each on 16 vCPUs (AMD EPYC)."]}